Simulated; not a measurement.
{"formula": "Cu2HgGeTe3S", "space_group": "Cm", "property": "Bader charges", "method": {"name": "r²SCAN+rVV10, with Bader's analysis of the density", "program": "our DFT code", "known_error": "In our tests on over 100 crystals, our DFT code's and VASP's mean charges of an element differed by 0.01 e in the median, and by about 0.3 e at most, in perchlorates, where our DFT code's match a calculation with all the electrons."}, "notes": ["A Bader charge is not an oxidation state: in a salt it's usually smaller, and in an alloy it also counts how the atoms share the space.", "Our own script averages the atoms' charges, and gives any maximum of the density on a bond between two like atoms of a non-metal or metalloid to those atoms.", "Electrons between the atoms, as in an electride, count as an atom's unless the density has a maximum there.", "The values leave out spin–orbit coupling.", "The remaining notes are on the crystal's structure and ground state.", "r²SCAN+rVV10 puts Cu's and Ag's filled d levels too high, so such a compound's gap is typically 0.6 to 1.1 eV too narrow, and can close."], "structure": {"cell": {"a": 8.453, "b": 8.495, "c": 7.092, "beta": 125.67}, "sites": [["Cu", "4b", 0, 0.2237, 0], ["Hg", "2a", 0.4859, 0, 0.4676], ["Ge", "2a", 0.0084, 0, 0.462], ["Te", "2a", 0.6251, 0, 0.1884], ["Te", "4b", 0.1319, 0.2347, 0.7537], ["S", "2a", 0.0987, 0, 0.2137]], "relaxed_in": "r²SCAN+rVV10", "starting_structure": "a calculated one from the Open Quantum Materials Database"}, "values": {"mean_charges_e": {"Cu": 0.31, "Hg": 0.24, "Ge": 0.63, "Te": -0.24, "S": -0.76}, "mean_basin_volumes_Å3": {"Cu": 16.1, "Hg": 27.4, "Ge": 19.2, "Te": 34.4, "S": 24.8}}, "ground_state": {"method": "r²SCAN+rVV10", "program": "our DFT code", "energy_above_hull_meV_per_atom": 36, "magnetic_order": "none"}, "run_times": {"this_property": ["Our DFT code, r²SCAN+rVV10 single point with Bader charges (8 atoms, 420 k-points): 22 s on 16 vCPUs (AMD EPYC)."]}}